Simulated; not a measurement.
{"material": "amorphous SiO₂/largely crystalline HfO₂ with an oxide layer of 75% Be and 25% Ga", "family": "dipole layers between amorphous silica and largely crystalline hafnia", "design": {"dopant": "Ga", "codopant": "Be", "share": 75}, "added_cations_1e14_per_cm2": {"Be": 5.44, "Ga": 1.81}, "method": "Learned potentials made this structure. NEP89 quenched the two films, and PET-MAD relaxed them, and then, with every mass set to 25 u, melted the middle of the stack at 5000 K, held it at 3200 K for 4.5 ps, cooled it to 1400 K in 9 ps and then to 100 K, and relaxed it. r²SCAN at 500 eV (PAW, Γ point, dipole correction) then relaxed it for up to 12 steps, towards 0.12 eV/Å. Atoms tagged 0 stayed where the potentials put them, and those tagged 2 moved as one body. The undoped stacks' and crystalline oxides' values were calculated beforehand in the DFT code, with the same PAW files. A threshold shift is the vacuum step of a blank, which is the same stack with a layer of HfO₂, less this stack's.", "check_against_measurements": "This method missed its check: for six elements, differences between mean shifts were 0.32 V off, where 0.25 was allowed and predicting no change gives 0.44. That supports a large change's direction, and not its size. The other quantities are unchecked. No measured shift was compared for Be. No measured shift was compared for Ga.", "limits": "There is no silicon channel, gate metal or fixed charge, and the layer was put at the interface by hand. The potentials have no explicit long-range electrostatics. PET-MAD's energies favour large dipoles more than r²SCAN's do, so it probably exaggerates differences between layers. The slab's free faces can set its gap. The melt's height is fixed by an assumed volume for each oxide, which the added thickness mostly repeats.", "note": "This is one small glass. Its step scatters from glass to glass by 0.6 to 1.2 V, depending on the layer, so only the mean of many is a prediction. A state's shares are as the DFT code divides it among the atoms, and another division would give other shares.", "zero_of_the_shifts": "The blank only adds HfO₂ to HfO₂, which should shift nothing, yet its vacuum step lies 0.26 ± 0.05 V from that of the stack with no layer, for an unknown cause. So the zero of these shifts is unsure by about that much, and those from the blank were mostly more negative than the measured ones.", "threshold_shift_of_all_cells_V": {"mean": 0.144, "standard_error": 0.078, "cells": 127, "mean_from_the_stack_with_no_layer": 0.412}, "r2SCAN": {"vacuum_step_hafnia_less_silica_eV": -0.237, "slab_gap_eV": 3.981, "highest_filled_state_shares": {"O": 0.95, "Si": 0.0, "Hf": 0.05, "Be": 0.0, "Ga": 0.0}, "lowest_empty_state_shares": {"O": 0.6, "Si": 0.12, "Hf": 0.09, "Be": 0.06, "Ga": 0.13}, "threshold_shift_V": -0.789, "largest_force_left_eV_per_angstrom": 0.302, "dopants": {"Be": {"effective_coordination_number": 3.04, "oxygen_bond_angstrom": 1.591, "share_of_its_oxygens_on_Si": 0.62, "share_of_its_oxygens_on_Hf": 0.46}, "Ga": {"effective_coordination_number": 4.19, "oxygen_bond_angstrom": 1.888, "share_of_its_oxygens_on_Si": 0.44, "share_of_its_oxygens_on_Hf": 0.67}}, "Si_O_Si_bridges": 42, "oxygens_on_one_Si": 12, "O_O_bonds": 0}, "structure_from_the_learned_potentials": {"cell_angstrom": [10.5, 10.5, 28.0], "elements": "O Si O Si O O O O O O Si O Si O O O O Si O Si O O O Si O O Si O O O O Si Si Si O O Si O Si O O O O O O O Si Si Si O Si O Si Si O Si O O O O Si O Si Si O O O O O O Si O O Hf O O O O O O O Hf O O Hf O O Hf Hf Hf Hf O O O O O Hf O O O O O Hf O Hf Hf Hf O Hf O Hf Hf O O O Hf O Hf Hf O O O O Hf O O O O O O Hf O O Hf O O Hf O O Hf Hf O O O Be Be Ga O Be Ga O Be O Be O O O O O Be O", "tags": "10001100010110110101101110011001111100011100111000100111100001000000010011211212221112221112221121211221212112211211211221221222211222112112221111111111111111111", "positions_angstrom": [[3.18, 2.049, 11.97], [8.499, 0.38, 6.57], [6.005, 5.307, 8.162], [9.253, 5.872, 7.105], [7.174, 1.17, 12.575], [6.989, 3.849, 10.075], [2.183, 1.842, 8.351], [8.112, 10.235, 8.013], [0.698, 2.908, 6.43], [5.909, 9.107, 9.45], [9.8, 2.844, 7.278], [9.217, 5.137, 10.354], [1.013, 2.136, 9.473], [5.594, 0.103, 7.544], [3.01, 4.61, 11.91], [9.237, 10.399, 11.392], [1.512, 9.627, 8.019], [6.386, 7.312, 11.924], [10.091, 1.973, 8.614], [8.83, 6.699, 9.987], [4.475, 3.71, 10.036], [7.318, 10.379, 5.558], [7.003, 0.844, 9.988], [4.076, 3.44, 11.606], [6.862, 2.761, 17.879], [7.854, 5.862, 6.273], [1.434, 7.113, 6.256], [1.056, 9.071, 11.83], [4.74, 10.204, 11.463], [1.994, 0.681, 5.99], [9.397, 4.352, 7.644], [0.282, 7.614, 12.041], [0.361, 0.036, 11.668], [6.351, 5.721, 14.439], [8.474, 9.195, 14.987], [6.296, 5.964, 12.804], [5.011, 2.874, 6.355], [5.503, 6.865, 6.055], [4.252, 7.87, 6.063], [7.386, 7.008, 10.665], [1.005, 6.139, 11.771], [1.055, 0.885, 10.48], [9.069, 6.907, 8.368], [4.816, 9.271, 5.347], [9.823, 7.688, 10.73], [1.193, 3.625, 10.207], [8.37, 3.887, 10.892], [2.5, 8.381, 8.411], [2.096, 2.129, 6.746], [8.59, 2.023, 6.548], [4.633, 8.922, 10.447], [5.71, 4.23, 5.774], [5.738, 3.947, 9.039], [1.423, 4.57, 11.587], [8.942, 2.371, 10.834], [8.092, 1.027, 11.184], [0.745, 3.608, 12.739], [1.685, 7.072, 7.875], [0.053, 6.23, 6.137], [9.991, 10.393, 6.264], [1.025, 9.971, 6.489], [5.347, 3.331, 12.552], [6.66, 10.376, 8.726], [6.28, 5.552, 6.561], [3.852, 8.416, 7.53], [5.303, 1.534, 5.473], [3.381, 3.003, 6.321], [5.571, 2.79, 7.9], [1.128, 8.597, 5.661], [2.609, 5.2, 16.975], [5.718, 0.02, 5.921], [2.946, 6.941, 5.57], [9.608, 3.242, 18.224], [4.595, 9.393, 17.447], [6.395, 9.253, 20.833], [9.846, 5.408, 16.877], [1.072, 5.209, 19.014], [6.393, 4.006, 20.835], [8.074, 0.231, 18.807], [8.146, 3.68, 22.645], [8.145, 8.932, 22.646], [4.643, 5.121, 21.128], [8.148, 5.38, 18.974], [2.989, 8.042, 17.011], [2.904, 6.669, 18.552], [9.894, 9.254, 20.83], [1.152, 1.238, 22.593], [8.144, 10.369, 21.12], [1.325, 9.214, 17.174], [4.579, 4.714, 16.734], [9.961, 1.293, 18.429], [9.897, 1.28, 20.639], [4.646, 1.238, 22.592], [2.892, 4.007, 20.835], [2.957, 10.494, 16.618], [8.189, 7.933, 18.704], [4.646, 10.368, 21.121], [5.604, 0.308, 16.386], [1.142, 3.678, 22.653], [6.476, 5.52, 17.102], [9.948, 8.262, 17.012], [6.394, 6.53, 20.643], [2.894, 7.784, 22.225], [9.637, 2.702, 14.644], [2.894, 2.531, 22.22], [0.387, 1.253, 15.179], [9.895, 2.534, 22.221], [2.244, 1.921, 14.525], [8.22, 9.32, 17.026], [1.14, 8.931, 22.647], [1.144, 5.119, 21.128], [0.835, 4.161, 17.342], [4.915, 0.146, 18.971], [2.897, 1.284, 20.633], [1.162, 7.747, 18.724], [6.405, 6.9, 18.579], [4.64, 3.678, 22.649], [4.026, 1.2, 15.433], [9.863, 6.795, 18.51], [9.898, 4.003, 20.834], [8.137, 1.241, 22.59], [4.816, 0.551, 13.659], [1.15, 6.491, 22.597], [1.143, 10.37, 21.12], [4.392, 2.886, 16.296], [2.899, 6.534, 20.641], [2.893, 9.259, 20.838], [9.894, 6.53, 20.643], [8.146, 6.49, 22.598], [6.361, 8.42, 17.109], [8.016, 4.209, 17.299], [6.393, 1.281, 20.634], [4.646, 8.928, 22.646], [6.395, 7.782, 22.225], [4.567, 5.323, 18.819], [0.629, 0.96, 12.98], [9.895, 7.786, 22.222], [4.618, 7.863, 18.901], [0.656, 9.679, 15.231], [6.392, 2.533, 22.218], [8.146, 5.12, 21.125], [4.645, 6.488, 22.602], [0.972, 2.18, 16.958], [6.963, 4.172, 14.821], [1.787, 2.146, 13.014], [7.538, 8.244, 14.232], [6.394, 1.224, 18.683], [6.716, 8.685, 12.866], [9.98, 8.777, 14.618], [6.932, 3.019, 13.343], [3.125, 8.665, 9.874], [4.052, 0.791, 12.325], [0.925, 10.455, 18.778], [5.951, 10.288, 12.779], [9.428, 0.539, 16.677], [8.402, 3.955, 12.559], [4.844, 5.708, 15.047], [7.314, 6.906, 14.899], [4.928, 7.582, 11.293], [9.797, 3.461, 13.352], [10.113, 7.724, 13.486]]}, "structure_after_r2SCAN": {"cell_angstrom": [10.5, 10.5, 28.0], "elements": "O Si O Si O O O O O O Si O Si O O O O Si O Si O O O Si O O Si O O O O Si Si Si O O Si O Si O O O O O O O Si Si Si O Si O Si Si O Si O O O O Si O Si Si O O O O O O Si O O Hf O O O O O O O Hf O O Hf O O Hf Hf Hf Hf O O O O O Hf O O O O O Hf O Hf Hf Hf O Hf O Hf Hf O O O Hf O Hf Hf O O O O Hf O O O O O O Hf O O Hf O O Hf O O Hf Hf O O O Be Be Ga O Be Ga O Be O Be O O O O O Be O", "tags": "10001100010110110101101110011001111100011100111000100111100001000000010011211212221112221112221121211221212112211211211221221222211222112112221111111111111111111", "positions_angstrom": [[3.156, 1.928, 11.876], [8.499, 0.38, 6.57], [6.005, 5.307, 8.162], [9.253, 5.872, 7.105], [7.402, 1.253, 12.6], [7.003, 3.869, 10.071], [2.183, 1.842, 8.351], [8.112, 10.235, 8.013], [0.698, 2.908, 6.43], [5.928, 9.052, 9.389], [9.8, 2.844, 7.278], [9.286, 5.096, 10.307], [1.01, 2.104, 9.472], [5.594, 0.103, 7.544], [3.044, 4.52, 11.918], [9.197, 10.332, 11.249], [1.512, 9.627, 8.019], [6.289, 7.03, 11.76], [10.091, 1.973, 8.614], [8.874, 6.647, 9.97], [4.479, 3.688, 10.022], [7.318, 10.379, 5.558], [6.941, 0.823, 10.015], [4.066, 3.326, 11.569], [6.666, 2.532, 17.61], [7.854, 5.862, 6.273], [1.434, 7.113, 6.256], [1.001, 9.052, 11.883], [4.66, 9.956, 11.431], [1.994, 0.681, 5.99], [9.397, 4.352, 7.644], [0.276, 7.558, 12.043], [0.29, -0.005, 11.612], [6.182, 5.489, 14.269], [8.212, 9.052, 14.718], [6.211, 5.669, 12.6], [5.011, 2.874, 6.355], [5.503, 6.865, 6.055], [4.252, 7.87, 6.063], [7.408, 6.898, 10.6], [1.077, 6.126, 11.719], [1.042, 0.815, 10.432], [9.069, 6.907, 8.368], [4.816, 9.271, 5.347], [9.852, 7.645, 10.708], [1.224, 3.588, 10.196], [8.413, 3.87, 10.864], [2.5, 8.381, 8.411], [2.096, 2.129, 6.746], [8.59, 2.023, 6.548], [4.634, 8.755, 10.325], [5.71, 4.23, 5.774], [5.738, 3.947, 9.039], [1.465, 4.551, 11.565], [8.95, 2.357, 10.734], [8.106, 1.028, 11.155], [0.77, 3.608, 12.711], [1.685, 7.072, 7.875], [0.053, 6.23, 6.137], [9.991, 10.393, 6.264], [1.025, 9.971, 6.489], [5.32, 3.076, 12.507], [6.66, 10.376, 8.726], [6.28, 5.552, 6.561], [3.852, 8.416, 7.53], [5.303, 1.534, 5.473], [3.381, 3.003, 6.321], [5.571, 2.79, 7.9], [1.128, 8.597, 5.661], [2.248, 4.989, 16.535], [5.718, 0.02, 5.921], [2.946, 6.941, 5.57], [9.335, 3.079, 17.819], [4.302, 9.061, 17.192], [6.029, 9.008, 20.463], [9.454, 5.299, 16.531], [0.732, 4.985, 18.568], [6.026, 3.761, 20.464], [7.761, 0.008, 18.458], [7.779, 3.435, 22.275], [7.779, 8.686, 22.276], [4.277, 4.875, 20.758], [7.801, 5.2, 18.617], [2.657, 7.795, 16.698], [2.498, 6.381, 18.199], [9.528, 9.009, 20.46], [0.785, 0.993, 22.223], [7.777, 10.124, 20.75], [1.032, 9.017, 16.934], [4.211, 4.518, 16.429], [9.617, 1.143, 18.136], [9.531, 1.034, 20.269], [4.279, 0.993, 22.222], [2.525, 3.762, 20.465], [2.775, 10.254, 16.346], [7.864, 7.754, 18.328], [4.279, 10.123, 20.751], [5.542, 0.161, 16.356], [0.776, 3.433, 22.283], [6.104, 5.296, 16.78], [9.65, 8.121, 16.629], [6.028, 6.285, 20.273], [2.527, 7.539, 21.854], [9.865, 3.019, 14.811], [2.527, 2.286, 21.85], [0.237, 1.141, 15.058], [9.528, 2.288, 21.851], [2.184, 1.77, 14.402], [7.866, 9.19, 16.741], [0.773, 8.686, 22.277], [0.778, 4.874, 20.757], [0.442, 3.957, 16.817], [4.531, -0.135, 18.658], [2.53, 1.039, 20.263], [0.815, 7.547, 18.411], [6.118, 6.665, 18.242], [4.274, 3.433, 22.278], [3.878, 1.005, 15.324], [9.527, 6.586, 18.147], [9.531, 3.758, 20.464], [7.771, 0.996, 22.22], [4.71, 0.249, 13.591], [0.784, 6.246, 22.227], [0.777, 10.125, 20.75], [4.252, 2.651, 16.228], [2.532, 6.289, 20.27], [2.526, 9.013, 20.468], [9.527, 6.285, 20.273], [7.78, 6.245, 22.228], [6.042, 8.163, 16.723], [7.7, 3.998, 16.946], [6.026, 1.036, 20.264], [4.279, 8.683, 22.276], [6.029, 7.537, 21.855], [4.166, 5.062, 18.459], [0.442, 1.013, 12.877], [9.528, 7.541, 21.852], [4.289, 7.576, 18.567], [0.438, 9.597, 15.016], [6.026, 2.288, 21.848], [7.78, 4.875, 20.755], [4.278, 6.242, 22.232], [0.808, 1.932, 16.821], [6.888, 3.992, 14.701], [1.709, 2.098, 12.941], [7.355, 8.002, 14.076], [6.011, 0.959, 18.194], [6.456, 8.378, 12.77], [9.754, 8.594, 14.582], [6.975, 2.917, 13.212], [3.081, 8.612, 9.873], [4.03, 0.67, 12.242], [0.561, 10.249, 18.461], [5.526, 9.704, 12.771], [9.119, 0.451, 16.336], [8.477, 3.963, 12.527], [4.626, 5.405, 14.676], [7.151, 6.668, 14.709], [4.891, 7.318, 11.015], [9.855, 3.609, 13.4], [10.037, 7.541, 13.45]]}, "run_times": ["melt and quench of 2 cells with the learned potential PET-MAD, 64 runs (161 atoms): 1,880 to 5,848 s each on 4 vCPUs (AMD EPYC, Intel Xeon).", "r²SCAN relaxation, 127 runs (161 atoms): 128 to 845 s each on 16 vCPUs (AMD EPYC, Intel Xeon).", "HSE06 single point, 4 runs (161 atoms): 317 to 617 s each on 16 vCPUs (AMD EPYC)."]}